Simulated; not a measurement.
{"formula": "IrCu2Ga8", "space_group": "C2/m", "property": "Mössbauer parameters", "of": {"nucleus": "193Ir"}, "method": {"name": "r²SCAN", "program": "dft", "known_error": "These runs use's own PAW data, which differ from the ground state's."}, "notes": ["Spin–orbit coupling is left out, which can move the gradients at and beside Ir. In our tests it moved some heavy elements' by next to nothing, and Bi's in Bi₂Se₃ by over half.", "Where the asymmetry is near 1, the signs and Vzz's axis say little."], "values": {"sites": {"Ir": {"isomer_shift_mm_per_s": 0.26, "quadrupole_splitting_mm_per_s": -0.68, "Vzz_1e21_V_per_m2": -3.99, "asymmetry": 0.81, "Vzz_axis": "at 60° to its shortest bond (to Ga)"}}}, "structure": {"cell": {"a": 16.835, "b": 4.038, "c": 5.33, "beta": 100.78}, "sites": [["Ir", "2a", 0, 0, 0], ["Cu", "4i", 0.3045, 0, 0.3765], ["Ga", "4i", 0.1228, 0, 0.7956], ["Ga", "4i", 0.135, 0, 0.3224], ["Ga", "4i", 0.2867, 0, 0.8676], ["Ga", "4i", 0.4955, 0, 0.725]], "relaxed_in": "r²SCAN", "starting_structure": "a calculated one from the Alexandria database"}, "ground_state": {"method": "r²SCAN", "program": "dft", "energy_above_hull_meV_per_atom": 102, "magnetic_order": "none"}, "notes_on_the_results": {"notes": ["The parameters are for atoms at rest. Velocities are for the γ ray of 73 keV. The splitting has the sign of eQVzz, for the ground level's tabulated quadrupole moment Q of +751 mb (Stone, IAEA, INDC(NDS)-0833, 2021).", "By Löwdin's projections in the DFT code, Ir's d orbitals hold 8.15 electrons, and dxy + dx²−y² − (dxz + dyz)/2 − dz² is +0.05, with z along the axis of Vzz. These counts move charge from anions to cations, so they compare only between sites with like neighbours, and to about 0.03 electron. A positive imbalance makes Vzz more positive, but uneven p orbitals, which aren't counted, often outweigh it.", "The isomer shift is against Ir metal, from the density at the nucleus by a straight line that is fitted to the measured shifts of 7 sites. So few sites make the known error itself unsure, and five of them are complex ions, which we calculated in salts of our own choice."]}, "run_times": {"this_property": ["r²SCAN single point with electric field gradients (11 atoms, 1,080 k-points): 1.9 min on 4 vCPUs (Intel Xeon).", "r²SCAN single point with electric field gradients on a coarser k-mesh as a check (11 atoms, 576 k-points): 70 s on 4 vCPUs (Intel Xeon).", "r²SCAN single point (11 atoms, 576 k-points): 41 s on 16 vCPUs (Intel Xeon).", "Together these used 23 vCPU-minutes."]}}